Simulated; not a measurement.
{"formula": "BaAgGaF6", "space_group": "P312", "property": "Pockels effect", "method": {"name": "r²SCAN perturbation theory for χ⁽²⁾, the Raman tensors, the Born charges and the vibrations at Γ, in a clamped cell at 0 K and at low optical frequency", "program": "The DFT code, with our own scripts for combining those by Veithen, Gonze and Ghosez's formula", "known_error": "In our tests of χ⁽²⁾, from which the electrons' part follows, on 17 crystals with gaps over 1.5 eV in r²SCAN, a main entry was typically 15% from the one measured with infrared light and at worst 3 times it, in NaNO₂, and small entries were far rougher."}, "notes": ["The electrons' response keeps r²SCAN's own gap, which is about 3.3 eV on its k-mesh, though a mesh can miss the band edges. The electrons' part of r doesn't rest on the vibrations, and is given for its own best directions.", "The remaining notes are on the crystal's structure and ground state.", "r²SCAN puts Cu's and Ag's filled d levels too high, so such a compound's gap is typically 1 to 2 eV too narrow, and can close."], "structure": {"cell": {"a": 5.794, "c": 5.236}, "sites": [["Ag", "1a", 0, 0, 0], ["Ba", "1d", "1/3", "2/3", 0.5], ["Ga", "1e", "2/3", "1/3", 0], ["F", "6l", 0.4003, 0.0627, 0.7918]], "relaxed_in": "r²SCAN", "starting_structure": "a calculated one from the Alexandria database"}, "values": {"largest_r_pm_per_V": null, "largest_n3r_pm_per_V": null, "largest_n3r_over_the_permittivity_along_the_field_pm_per_V": null, "largest_electrons_part_pm_per_V": 0.09, "refractive_indices_for_light_polarised": {"across c": 1.504, "along c": 1.473}}, "ground_state": {"method": "r²SCAN", "program": "dft", "energy_above_hull_meV_per_atom": 51, "magnetic_order": "none"}, "notes_on_the_results": {"notes": ["No r is given. A vibration at Γ is imaginary, at 45i cm⁻¹, so in r²SCAN the crystal would distort, unless zero-point motion or heat holds it. The ions' response is given only at a minimum. That vibration's kinetic energy is 58% F, 25% Ag and 11% Ga. Moving the atoms along the vibration at 45i cm⁻¹ would lower the space group to P3."]}, "run_times": {"this_property": ["r²SCAN DFPT Raman tensors and χ⁽²⁾ with their ground state (9 atoms, 3×3×3 k-mesh, 80-point k-mesh for the density and further k-points of its own for the field's response): 22 s on 16 vCPUs (AMD EPYC).", "r²SCAN DFPT Γ-point phonons, permittivity and Born charges with their ground state (9 atoms, 80 k-points, further k-points of its own for the field's response): 24 s on 16 vCPUs (AMD EPYC).", "Together these used 12 vCPU-minutes."]}}